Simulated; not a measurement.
{"title": "On bare wurtzite ZnO(10-10), TaCl₅ converts the oxide: one Zn atom leaves with Cl ligands, and the rest of the reagent stays", "sort": "conversion", "process": "A model of a step in thermal atomic layer etching. Materials and reagents are varied systematically, so this pair needn't be a known or workable etch.", "surface": "bare wurtzite ZnO(10-10). The reacting atom is one of the top Zn atoms, chosen for its low coordination. It starts with 3 O as neighbours.", "notation": "Each energy is that of its equation's right side less the left, so it's negative where energy is released. What isn't in square brackets is a gas.", "series": [{"series": "On oxides, TaCl₅ converts the oxide: a metal atom leaves with Cl ligands, and the rest of the reagent stays", "what_changes": "the surface", "here": "bare wurtzite ZnO(10-10)"}, {"series": "On bare wurtzite ZnO(10-10), a reagent converts the oxide: one Zn atom leaves with Cl ligands, and the rest of the reagent stays", "what_changes": "the reagent", "here": "TaCl₅"}], "method": {"slab": "The slab was cut from the bulk crystal, with 4 bilayers, of which the lowest 2 are held. Its back is bare and relaxed. For this record DFT relaxed all but the 64 held atoms of the slab's 128 (Zn₆₄O₆₄), in a periodic cell of 12.23 by 12.23 Å at 116° (1.34 nm²) that is 30 Å high.", "dft": "Plane-wave PAW DFT in our DFT code, with a cutoff of 570 eV (around which the plane waves fade out), the Γ point alone, Gaussian smearing of 0.02 eV and a dipole correction. Each gas is one molecule in a box, at the same cutoff. Structures were converged on r²SCAN+rVV10's own forces, to 0.03 eV/Å unless a doubt says otherwise, by our optimiser, in which a learned potential only chooses the next point. Each energy is then a single point with a search for lower electronic states, magnetic ones included. The values in HSE06-D3(BJ), rev-vdW-DF2, RPBE and ωB97M-V are such single points on r²SCAN+rVV10's structures, and not those methods' own minima or saddles. RPBE has no dispersion term, so can put a state that dispersion binds, as it does a large adsorbed molecule, far too high.", "search": "Each changed surface was searched with the potential PET-MAD-S 1.6, learned from r²SCAN without spin, with D3(BJ) added, in 432 relaxations from random starts, short hot dynamics, ligands placed anew and hops of anions. Only forms in which every ligand is whole and bonded to some metal atom or the new centre, and no other metal atom has moved by over 1.6 Å, were counted. Those counts include a deeper search, from new starts and with more moves of anions, for the surface with 1 Ta in place of its Zn atom, and 3 Cl adsorbed. Molecules' shapes and spins were searched with the learned potential OrbMol-v2. DFT relaxed the lowest one or few of each, and its own lowest is given. A lower form may exist."}, "known_errors": ["This sort of step hasn't been checked against measurements on surfaces.", "A search with twice the effort and another seed led DFT to a form of one of the changed surfaces over 0.1 eV lower in 11 of 46 repeated cases (by up to 1.33 eV). Those repeats were made without any deeper search. On halides, slabs with 1.5 to 2.1 times the atoms changed 12 cases' energies by 0.076 eV on average (2.1% of their mean size), and by at most 0.22. VASP, on the same structures and where it found the same total moments, changed 26 cases' energies by 0.035 eV on average (1.3% of their mean size), and by at most 0.18. A finer k-mesh changed 24 cases' energies by 0.007 eV on average (0.2% of their mean size), and by at most 0.08.", "With two or more ligands on the atom, one search alone can miss a far lower form. ", "Molecules and crystals passed our check of the changes between like cases, against measured or tabulated enthalpies, which include the vibrations that these energies lack. r²SCAN+rVV10's mean errors, with their shares of the enthalpies' mean size, were 0.17 eV (5%) for 19 sublimations of halides, 0.10 eV (9%) for 13 gaseous dimers and adducts, 0.31 eV (33%) for 9 gas reactions that each exchange two to four F for Cl (half of it from InF₃ alone) and 0.33 eV (35%) for 4 reactions that form gaseous acetylacetonates. In the first two groups its values mostly lie above the enthalpies. On r²SCAN+rVV10's structures the four shares were 4, 8, 50 and 52% in HSE06-D3(BJ); 11, 10, 39 and 46% in rev-vdW-DF2; 43, 42, 41 and 53% in RPBE; 4, 5, 35 and 24% in ωB97M-V.", "Energies are electronic ones, extrapolated to no smearing, with no zero-point, thermal or entropy terms and no spin–orbit coupling. They hold for this slab and coverage, and the slab's size wasn't varied for this case.", "These are differences between minima. No barrier was calculated, nor any decomposition of the ligands, and each gas is the one written molecule, though some would condense or form larger ones.", "A conversion counts from the free reagent and the bare surface, so it includes the binding of all that stays. The merely adsorbed reagent may lie far lower, so a negative value doesn't show that the oxide is etched."], "values": [{"quantity": "energy of the conversion", "definition": "[the starting surface] + TaCl₅ → [the surface with 1 Ta in place of its Zn atom, and 3 Cl adsorbed] + ZnCl₂", "eV": {"r²SCAN+rVV10": -4.02, "HSE06-D3(BJ)": -4.37, "rev-vdW-DF2": -3.71, "RPBE": -3.32, "ωB97M-V": -4.51}, "agreement": "The 4 methods with dispersion agree on the sign, and span 0.80 eV, or 20% of r²SCAN+rVV10's value. RPBE, without dispersion, has the same sign as r²SCAN+rVV10."}], "states": {"about": "All of these are r²SCAN+rVV10's, unless a key names another method. An atom's number is its place in the cell, and a bonded neighbour is any atom within about 1.3 times the sum of the covalent radii. A slab's gap and edges are those of the whole thin slab at its k-points, surface states and underside included, so they aren't the material's own. Where a molecule has no bound empty level, its LUMO is a state of its box. The dipole is the whole cell's, and is positive where its positive end is on top. Numbers differ from state to state. Positions are those of the reacting atom, its ligands and their bonded neighbours, or of the atoms around a vacancy, with the vacuum along +z.", "each": [{"state": "the starting surface", "formula": "Zn₆₄O₆₄", "bonded_neighbours_Å": {"Zn115": "O123 1.84, O107 1.91, O110 1.91"}, "bonds_that_tie_it_to_the_surface_Å": {"Zn115": [1.84, 1.91, 1.91]}, "bader_charges_e": {"Zn115": 1.25}, "gap_eV": {"r²SCAN+rVV10": 1.26, "HSE06-D3(BJ)": 2.55}, "band_edges_from_the_vacuum_eV": {"r²SCAN+rVV10": {"highest_filled": -5.91, "lowest_empty": -4.65}, "HSE06-D3(BJ)": {"highest_filled": -6.72, "lowest_empty": -4.17}}, "dipole_e_Å": -0.02, "positions_Å": "O107 -3.77 9.94 14.35; O110 -5.47 7.20 14.35; Zn115 -3.92 8.13 14.97; O123 -2.39 7.18 15.32"}, {"state": "TaCl₅", "formula": "TaCl₅", "bonded_neighbours_Å": {"Ta1": "Cl5 2.27, Cl4 2.27, Cl6 2.27, Cl2 2.32, Cl3 2.32"}, "bader_charges_e": {"Ta1": 2.56, "Cl6": -0.5}}, {"state": "the surface with 1 Ta in place of its Zn atom, and 3 Cl adsorbed", "formula": "TaZn₆₃O₆₄Cl₃", "other_starts_relaxed_by_dft_lie_higher_by_eV": [0.09, 0.18, 0.21], "bonded_neighbours_Å": {"Ta128": "O122 1.92, O107 1.94, O110 1.95, O127 1.97, Cl130 2.52, Cl129 2.53"}, "bonds_that_tie_it_to_the_surface_Å": {"Ta128": [1.92, 1.94, 1.95, 1.97]}, "ligands'_bonds_to_metal_atoms_Å": ["Cl: Cl129–Zn117 2.38, Cl129–Ta128 2.53", "Cl: Cl130–Zn115 2.38, Cl130–Ta128 2.52", "Cl: Cl131–Zn113 2.46, Cl131–Zn119 2.24"], "bader_charges_e": {"Ta128": 2.9, "Cl129": -0.62, "Cl130": -0.62, "Cl131": -0.6, "sum over the ligands": -1.85}, "gap_eV": {"r²SCAN+rVV10": 1.35, "HSE06-D3(BJ)": 2.65}, "band_edges_from_the_vacuum_eV": {"r²SCAN+rVV10": {"highest_filled": -6.46, "lowest_empty": -5.12}, "HSE06-D3(BJ)": {"highest_filled": -7.34, "lowest_empty": -4.69}}, "dipole_e_Å": -0.42, "positions_Å": "O107 -3.73 9.90 14.25; O110 -5.43 7.20 14.26; Zn113 -6.87 13.60 15.33; Zn115 -2.31 10.88 15.38; Zn117 -5.69 5.50 15.39; Zn119 -9.19 11.54 15.45; O122 -2.83 7.44 15.05; O127 -6.10 9.51 15.26; Ta128 -4.44 8.46 15.35; Cl129 -5.36 7.01 17.20; Cl130 -3.50 9.91 17.20; Cl131 -8.02 12.42 17.16"}, {"state": "ZnCl₂", "formula": "ZnCl₂", "bonded_neighbours_Å": {"Zn1": "Cl3 2.05, Cl2 2.05"}, "bader_charges_e": {"Zn1": 1.09, "Cl2": -0.55, "Cl3": -0.55}, "homo_lumo_gap_eV": {"r²SCAN+rVV10": 5.9, "HSE06-D3(BJ)": 6.79}, "positions_Å": "Zn1 8.00 8.00 8.00; Cl2 9.57 6.68 8.10; Cl3 6.44 9.32 7.91"}]}, "run_times": ["r²SCAN+rVV10 relaxation in our DFT code, with the learned potential PET-MAD choosing the steps, 5 runs (128 to 131 atoms): 30 to 133 s each on 16 vCPUs (AMD EPYC, Intel Xeon).", "r²SCAN+rVV10 single point in our DFT code, with a search for lower electronic states, 5 runs (128 to 131 atoms): 71 to 238 s each on 16 vCPUs (AMD EPYC, Intel Xeon).", "search for low forms with the learned potential PET-MAD and D3(BJ), 3 runs (129 to 131 atoms): 1,742 to 2,377 s each on 16 vCPUs (AMD EPYC).", "search for low forms with the learned potential PET-MAD and D3(BJ), 2 runs (128 to 129 atoms): 1,570 to 2,413 s each on 32 vCPUs (AMD EPYC).", "rev-vdW-DF2 single point in our DFT code, with a search for lower electronic states, 2 runs (128 to 131 atoms): 40 to 62 s each on 16 vCPUs (AMD EPYC).", "RPBE single point in our DFT code, with a search for lower electronic states, 2 runs (128 to 131 atoms): 31 to 63 s each on 16 vCPUs (AMD EPYC, Intel Xeon).", "HSE06-D3(BJ) single point in our DFT code, with a search for lower electronic states, 2 runs (128 to 131 atoms): 13 to 18 s each on one H200.", "ωB97M-V single point in our DFT code, with a search for lower electronic states (128 atoms): 30 s on one H100.", "search for a molecule's low forms with the learned potential OrbMol-v2, 2 runs (3 to 6 atoms): 12 to 17 s each on 8 vCPUs (AMD EPYC, Intel Xeon).", "r²SCAN+rVV10 relaxation of a molecule in our DFT code, with the learned potential OrbMol-v2 choosing the steps, 2 runs (3 to 6 atoms): 16 to 29 s each on 16 vCPUs (AMD EPYC).", "r²SCAN+rVV10 single point of a molecule in our DFT code, with a search for lower electronic states, 2 runs (3 to 6 atoms): 41 to 105 s each on 8 vCPUs (AMD EPYC).", "rev-vdW-DF2 single point of a molecule in our DFT code, with a search for lower electronic states, 2 runs (3 to 6 atoms): 23 to 66 s each on 8 vCPUs (AMD EPYC).", "RPBE single point of a molecule in our DFT code, with a search for lower electronic states, 2 runs (3 to 6 atoms): 10 to 36 s each on 8 vCPUs (AMD EPYC).", "HSE06-D3(BJ) single point of a molecule in our DFT code, with a search for lower electronic states (6 atoms): 8 s on one H200.", "ωB97M-V single point of a molecule in our DFT code, with a search for lower electronic states (6 atoms): 14 s on one H200.", "ωB97M-V single point in our DFT code, with a search for lower electronic states (131 atoms): 29 s on one H200.", "HSE06-D3(BJ) single point of a molecule in our DFT code, with a search for lower electronic states (3 atoms): 24 s on 8 vCPUs (AMD EPYC).", "ωB97M-V single point of a molecule in our DFT code, with a search for lower electronic states (3 atoms): 72 s on 8 vCPUs (AMD EPYC)."]}